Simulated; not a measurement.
{"formula": "Y2PS", "space_group": "R-3m", "property": "plasma frequency and Fermi velocity", "method": {"name": "r²SCAN", "program": "The DFT code and BoltzTraP2 26.3.1", "known_error": "In our tests on 28 metals, its plasma frequencies missed the measured ones by 13% in the median and were mostly too high, most of all in the magnets Fe and FeSn, at 1.7 and 2.6 times the measured."}, "notes": ["BoltzTraP2 interpolated the bands from 1794 irreducible k-points. The sums over the Fermi surface are at 300 K, without spin–orbit coupling. The plasma frequency is Drude's, unscreened. All electrons are taken to have one mean free path λ, which isn't calculated. Correlations that make electrons heavier are left out."], "structure": {"cell": {"a": 3.965, "c": 19.459}, "sites": [["Y", "6c", 0, 0, 0.253], ["P", "3a", 0, 0, 0], ["S", "3b", 0, 0, 0.5]], "relaxed_in": "r²SCAN", "starting_structure": "a calculated one from the Materials Project"}, "values": {"plasma_frequency_eV": 5.09, "rms_fermi_velocity_1e5_m_per_s": 8.38, "resistivity_times_mean_free_path_1e-16_ohm_m2": 16.4, "lowest_plasma_frequency_eV": 4.87, "highest_plasma_frequency_eV": 5.2, "resistivity_times_mean_free_path_along_best_axis_1e-16_ohm_m2": 16.0, "resistivity_times_mean_free_path_along_worst_axis_1e-16_ohm_m2": 17.3}, "ground_state": {"method": "r²SCAN", "program": "dft", "energy_above_hull_meV_per_atom": 0, "magnetic_order": "none"}, "notes_on_the_results": {"notes": ["The plasma frequency is 5.20 eV in the ab plane and 4.87 along c, with a root mean square of 5.09. On their own k-mesh, these sums have 0.31 states per eV and atom at the Fermi level.", "The resistivity times λ is 16.0 × 10⁻¹⁶ Ω m² in the ab plane and 17.3 along c, with a harmonic mean of 16.4."]}, "run_times": {"this_property": ["r²SCAN single point with band energies, 5 runs (4 atoms, 500 k-points): from 6 s (bands at 98 k-points) to 14 s (bands at 320 k-points) on 4 vCPUs (AMD EPYC), summing to 55 s.", "r²SCAN single point with band energies, 2 runs (4 atoms, 500 k-points): 10 s (bands at 663 k-points) and 13 s (bands at 1,794 k-points) on 16 vCPUs (AMD EPYC).", "BoltzTraP2, band interpolation and Boltzmann transport, 4 runs (4 atoms, 3 bands): from 10 s (98 irreducible k-points) to 23 s (1,794 irreducible k-points) on 4 vCPUs (AMD EPYC), summing to 55 s.", "Together these used 13 vCPU-minutes."]}}